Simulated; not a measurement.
{"formula": "Cd0.75Mn0.25Se", "space_group": "F-43m", "property": "random alloy", "of": {"alloy": "Cd1-xMnxSe", "x": 0.25}, "method": {"name": "r²SCAN+rVV10 on a special quasirandom cell of 64 atoms, at 0 K and without the entropy of mixing; the gap is HSE06's without spin–orbit coupling, from that cell's highest filled level to its lowest empty one", "program": "The DFT code, and icet 4.0 for the arrangement", "known_error": "In our tests on eight chalcogenides of divalent manganese, HSE06 missed the measured gap by 0.3 eV on average, and was about 1 eV too narrow in the one oxide."}, "notes": ["The gap is that of one small arrangement, whose outermost levels may lie on a few atoms, so it can differ in a larger cell.", "The cell's spins were started in the antiferromagnetic order that was found for MnSe. No other start was tried, so a lower state may exist, and a real alloy's spins may be disordered. The mixing energy is taken from each end member's own lowest state, which for CdSe has no moments.", "Without a U, r²SCAN's gap in a compound with moments on an open d shell can be several times too narrow, or missing.", "r²SCAN+rVV10 can choose the wrong magnetic order for an end member, or give one to a crystal that really has none.", "The distances are means over each shared site's 4 nearest atoms.", "The formation energy is relative to hcp Cd, antiferromagnetic δ-Mn (lower in r²SCAN+rVV10 than its usual form) and trigonal Se."], "values": {"band_gap_eV": 1.86, "mixing_energy_meV_per_atom": 4.7, "interaction_parameter_eV_per_shared_site": 0.05, "formation_energy_eV_per_atom": -0.767, "net_spin_moment_μB_per_atom": 0.0, "mean_sizes_of_spin_moments_in_atomic_spheres_μB": {"Mn": 4.27}, "density_g_per_cm3": 5.36, "volume_Å3_per_atom": 27.42, "volume_above_vegards_law_percent": 0.1, "mean_nearest_neighbour_distances_Å": {"Cd–Se": 2.64, "Mn–Se": 2.53}}, "structure": {"cell": {"a": 6.031}, "sites": [[{"Cd": 0.75, "Mn": 0.25}, "4a", 0, 0, 0], ["Se", "4c", 0.25, 0.25, 0.25]], "relaxed_in": "r²SCAN+rVV10", "starting_structure": "one between the relaxed CdSe and MnSe, both begun in the structure of CdSe, which is a calculated one from the Materials Project"}, "ground_state": {"method": "r²SCAN+rVV10", "program": "dft", "energy_above_hull_meV_per_atom": 11}, "notes_on_the_results": {"notes": ["Among measured and predicted phases the hull is of CdSe (P6_3mc) and MnSe (P6_3/mmc), and lies 6 meV per atom below the end members in this structure, from which the mixing energy is taken.", "The search for the arrangement kept half of the Mn atoms on the sites of each direction of spin, as a random alloy has them on average.", "The structure is the supercell's average, in CdSe's symmetry, and the atoms lie up to 0.14 Å from its sites. A learned potential took the relaxation's first steps, and DFT finished it.", "Another structure of this formula, one from Alexandria in space group Pmn2_1, is level with the crystal, and has nearly the same volume."]}, "run_times": {"this_property": ["r²SCAN+rVV10 single point, 14 runs: from 4 s (2 atoms, 9×9×9 k-mesh) to 25 s (8 atoms, 256 k-points, spin-polarised) on 4 vCPUs, summing to 2.1 min.", "r²SCAN+rVV10 single point (64 atoms, 3×3×3 k-mesh, spin-polarised): 21 min on 16 vCPUs (Intel Xeon).", "r²SCAN+rVV10 relaxation, 3 runs: from 4 s (2 atoms, 7×7×7 k-mesh, spin-polarised, 4 steps) to 15 s (4 atoms, 96 k-points, spin-polarised, 5 steps) on 4 vCPUs, summing to 24 s.", "r²SCAN+rVV10 relaxation, 2 runs (spin-polarised, 4 steps): 9 s (8 atoms, 75 k-points) and 5.7 min (64 atoms, 8 k-points) on 16 vCPUs.", "r²SCAN+rVV10 single point with band energies, 2 runs (2 atoms, 6×6×6 k-mesh): 4 s (bands at 45 k-points) and 4 s (bands at 2 k-points) on 4 vCPUs (Intel Xeon).", "r²SCAN+rVV10 single point with band energies, 4 runs (spin-polarised): from 9 s (8 atoms, 256 k-points, bands at 20 k-points) to 24 min (64 atoms, 3×3×3 k-mesh, bands at 61 k-points) on 16 vCPUs, summing to 42 min.", "The learned potential PET-OMat, first guess at the structure, which DFT may not use (2 atoms): 15 s on 4 vCPUs (AMD EPYC).", "The learned potential PET-OMat, relaxations of the shaken end members, with the choice of their supercell (64 atoms): 29 s on 4 vCPUs (AMD EPYC).", "icet and the learned potential PET-OMat, search for a special quasirandom structure, and its relaxation to start DFT from, 2 runs (64 atoms): 23 to 27 s each on 4 vCPUs (AMD EPYC).", "HSE06 single point with band energies (64 atoms, 2 k-points, bands at 1 k-point, spin-polarised): 7.2 min on 32 vCPUs (Intel Xeon).", "Together these used 22 vCPU-hours.", "Its runs, timed or not, include those on its pure end members."]}}